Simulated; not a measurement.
{"material": "amorphous Ni₆₁Zr₂₇B₁₂", "family": "amorphous metals", "design": {"base": "Ni", "second": "B", "second_percent": 12, "third": "Zr", "third_percent": 27, "fourth": null, "fourth_percent": 0}, "nominal_atomic_percent": {"B": 12.0, "Ni": 61.0, "Zr": 27.0}, "method": "One cell of this glass, which learned potentials quenched from the melt and DFT then relaxed. One cell's values scatter about the glass's. So fast a quench leaves more disorder than a real glass has, and the composition may really crystallise or unmix. VASP then calculated the cells in r²SCAN at one k-point, without spin. A cell counts as relaxed if no force is over 0.15 eV/Å. For the moduli, our DFT code relaxed the atoms of this cell further, to a tolerance of 0.01 eV/Å, in r²SCAN at one k-point, at VASP's volume and with spin treated as in VASP. No atom moved by more than 0.06 Å. Our DFT code then relaxed the atoms again under each of six strains, at ±1%. A cell gives no moduli if an atom then moves by over 0.15 Å. One k-point is coarse for a metal, so a finer mesh could move the moduli either way. The moduli are Voigt's averages, an upper bound. Neighbours are counted within the mean of their solid-angle shells (but within 0.4 Å of the sum of their covalent radii for a pair of B or P with B, Si, P or Ge), and their means are over the atoms. The mean bond length averages each kind of bond's median. The formation energy is from the elements' crystals and molecules, whose runs had their own cutoff and k-meshes, with no correction.", "check_against_measurements": {"summary": "Against measurements on amorphous metals, this method's mean error, and its root-mean-square error in a change, were: density 3% high and 9% (31 cases); Young's modulus 9% low and 17% (58 cases, and 2 with no value). Over amorphous materials of all sorts, they were 1% high and 2% for 50 bond lengths, and 1% high and 13% for 53 coordination numbers. No formation energy or thermal conductivity was compared. Magnetisations were compared almost only for alloys rich in Fe, Co and Ni. The spins start parallel, so a dilute alloy can keep a moment here and really be no ferromagnet, as Co₄₅Y₅₅ did, with 0.12 T. Moduli for which DFT relaxed the atoms under strain, as here, weren't compared with measurements. In those that were, a learned potential proposed how the atoms shift, which relaxes them less fully, and so gives stiffer values. So this record's method is probably further below measured moduli, on average, than that comparison shows.", "properties": {"density": {"bar": "missed, with an error in a change of 9%, against a bar of 5.5% and 80% for predicting no change", "least_change_taken_as_resolved": "10%"}, "Young's modulus": {"bar": "unchecked", "least_change_taken_as_resolved": "22%"}}}, "atoms_in_the_cell": {"B": 12, "Ni": 61, "Zr": 27}, "density_g_per_cm3": 7.855, "youngs_modulus_gpa": 111.94, "mean_coordination": 11.58, "mean_bond_length_angstrom": 2.606, "formation_energy_ev_per_atom": -0.345, "bulk_modulus_gpa": 172.539, "shear_modulus_gpa": 40.212, "failures": [], "structure_from_the_learned_potential": {"cubic_cell_side_angstrom": 10.954, "positions_angstrom": {"B": [[10.174, 5.777, 0.794], [0.254, 0.044, 5.116], [2.366, 5.956, 4.648], [6.66, 1.762, 7.884], [10.815, 1.053, 8.882], [8.12, 9.562, 3.837], [7.817, 3.09, 7.991], [9.254, 6.644, 6.285], [5.635, 5.936, 4.346], [9.457, 6.235, 2.387], [8.348, 8.992, 9.611], [5.349, 6.151, 0.452]], "Ni": [[4.397, 2.229, 2.515], [6.387, 4.323, 8.499], [3.104, 9.477, 8.146], [4.668, 4.769, 10.145], [7.087, 10.16, 2.206], [2.81, 9.42, 10.563], [8.199, 7.861, 2.725], [4.408, 7.805, 1.254], [5.342, 4.153, 3.57], [1.737, 7.362, 8.182], [1.787, 10.024, 4.211], [9.394, 4.133, 1.731], [9.19, 7.491, 10.492], [10.496, 5.891, 7.72], [9.126, 10.781, 5.011], [3.81, 6.352, 3.328], [5.178, 9.396, 6.81], [8.065, 1.683, 6.333], [10.478, 0.397, 7.001], [8.289, 4.934, 7.029], [3.409, 8.806, 3.117], [4.126, 2.314, 5.081], [8.024, 6.029, 1.029], [2.469, 5.557, 9.689], [0.235, 2.499, 1.845], [2.462, 3.245, 10.06], [4.252, 5.415, 7.878], [1.096, 10.45, 8.772], [6.52, 8.637, 8.829], [0.763, 4.457, 0.528], [10.816, 2.486, 10.236], [4.531, 2.28, 10.897], [1.117, 9.397, 6.423], [6.732, 2.208, 9.852], [8.796, 1.555, 8.887], [6.746, 10.195, 5.211], [8.237, 8.266, 5.55], [10.286, 4.912, 5.512], [5.521, 0.901, 6.543], [1.206, 2.601, 5.615], [1.275, 9.389, 1.954], [7.621, 3.249, 3.167], [2.922, 0.823, 9.681], [0.211, 6.359, 10.028], [1.594, 7.395, 3.482], [6.686, 6.256, 9.82], [8.341, 7.143, 8.184], [2.5, 1.949, 1.021], [6.22, 1.075, 1.037], [10.722, 7.485, 1.661], [4.186, 5.455, 5.546], [6.028, 6.223, 2.349], [9.775, 10.472, 9.63], [7.516, 10.692, 10.414], [0.427, 8.757, 10.514], [2.859, 4.049, 4.107], [0.64, 4.29, 9.018], [0.792, 6.87, 5.808], [1.466, 2.094, 8.175], [4.3, 10.632, 4.583], [10.679, 0.172, 3.004]], "Zr": [[6.279, 3.61, 5.938], [4.058, 10.664, 1.516], [5.168, 10.876, 9.246], [10.449, 8.509, 4.263], [8.088, 5.579, 4.175], [6.464, 3.889, 0.958], [2.031, 1.502, 3.489], [10.191, 3.07, 7.293], [4.23, 7.498, 9.372], [9.79, 2.324, 4.204], [3.21, 8.044, 5.825], [7.85, 10.349, 7.471], [0.862, 0.333, 0.35], [6.402, 1.244, 3.793], [6.661, 8.325, 0.478], [8.794, 1.69, 0.89], [2.083, 7.127, 0.809], [4.235, 2.8, 8.262], [6.244, 6.806, 6.776], [2.701, 0.478, 6.533], [0.528, 4.985, 3.237], [9.439, 9.611, 1.225], [8.968, 4.631, 9.785], [1.948, 4.784, 6.837], [3.39, 4.374, 1.474], [10.406, 8.474, 7.975], [5.801, 8.372, 3.81]]}}, "structure_relaxed_by_dft": {"cubic_cell_side_angstrom": 10.928, "positions_angstrom": {"B": [[10.119, 5.75, 0.758], [0.263, 0.125, 5.086], [2.351, 5.973, 4.663], [6.636, 1.818, 7.882], [10.782, 1.046, 8.881], [8.08, 9.455, 3.872], [7.835, 3.09, 7.904], [9.333, 6.608, 6.25], [5.684, 5.893, 4.316], [9.409, 6.16, 2.35], [8.337, 8.988, 9.609], [5.345, 6.146, 0.413]], "Ni": [[4.362, 2.246, 2.499], [6.392, 4.224, 8.504], [3.077, 9.482, 8.146], [4.63, 4.753, 10.107], [7.065, 10.087, 2.244], [2.835, 9.379, 10.564], [8.2, 7.805, 2.731], [4.385, 7.736, 1.248], [5.335, 4.116, 3.569], [1.706, 7.403, 8.123], [1.804, 10.055, 4.182], [9.332, 4.117, 1.735], [9.154, 7.457, 10.504], [10.494, 5.856, 7.709], [9.085, 10.755, 4.987], [3.764, 6.322, 3.274], [5.134, 9.343, 6.833], [8.037, 1.7, 6.308], [10.445, 0.485, 6.945], [8.293, 4.94, 6.998], [3.383, 8.783, 3.095], [4.114, 2.254, 5.076], [7.963, 5.994, 1.01], [2.468, 5.596, 9.607], [0.208, 2.508, 1.863], [2.535, 3.293, 9.983], [4.321, 5.354, 7.83], [1.071, 10.426, 8.747], [6.524, 8.606, 8.8], [0.771, 4.433, 0.537], [10.848, 2.483, 10.243], [4.544, 2.205, 10.9], [1.015, 9.439, 6.383], [6.743, 2.183, 9.86], [8.787, 1.592, 8.883], [6.736, 10.107, 5.247], [8.248, 8.192, 5.571], [10.303, 4.841, 5.485], [5.516, 0.863, 6.566], [1.191, 2.607, 5.591], [1.256, 9.348, 1.965], [7.553, 3.162, 3.089], [2.909, 0.82, 9.697], [0.204, 6.324, 9.991], [1.559, 7.313, 3.43], [6.648, 6.201, 9.747], [8.33, 7.132, 8.161], [2.449, 2.052, 0.979], [6.248, 1.087, 1.138], [10.658, 7.455, 1.666], [4.197, 5.653, 5.517], [5.997, 6.135, 2.319], [9.736, 10.486, 9.687], [7.463, 10.653, 10.426], [0.414, 8.736, 10.493], [2.903, 4.059, 4.144], [0.664, 4.267, 9.001], [0.696, 6.877, 5.797], [1.456, 2.081, 8.179], [4.31, 10.542, 4.622], [10.661, 0.214, 2.964]], "Zr": [[6.194, 3.626, 5.928], [4.065, 10.661, 1.51], [5.162, 10.844, 9.215], [10.463, 8.553, 4.242], [8.102, 5.496, 4.153], [6.436, 3.885, 0.888], [2.039, 1.512, 3.469], [10.193, 3.078, 7.286], [4.22, 7.49, 9.307], [9.735, 2.323, 4.21], [3.122, 8.098, 5.796], [7.872, 10.352, 7.474], [0.887, 0.31, 0.373], [6.337, 1.199, 3.856], [6.659, 8.299, 0.467], [8.792, 1.706, 0.83], [2.048, 7.115, 0.784], [4.226, 2.755, 8.23], [6.247, 6.841, 6.726], [2.677, 0.485, 6.516], [0.541, 4.958, 3.19], [9.434, 9.606, 1.27], [8.945, 4.613, 9.745], [1.983, 4.816, 6.82], [3.419, 4.436, 1.49], [10.365, 8.456, 8.015], [5.77, 8.292, 3.803]]}}, "run_times": ["tight r²SCAN relaxation in our DFT code, 6 runs (100 atoms): 26 to 173 s each on 16 vCPUs (AMD EPYC, Intel Xeon).", "r²SCAN relaxations in our DFT code at a strain of each sign, 29 runs (100 atoms): 47 to 202 s each on 16 vCPUs (AMD EPYC, Intel Xeon)."]}